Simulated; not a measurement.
{"formula": "MgBeSi2P4", "space_group": "I-4", "property": "point defect", "of": {"defect": "O on P's site"}, "method": {"name": "r²SCAN supercell at one k-point, searched from several starting structures in PBEsol, corrected for its size, and set against HSE06's band edges", "program": "VASP 6.6.1, with our DFT code for the band edges and the permittivity, and pydefect 0.10.1 for the correction", "known_error": "Twenty donors' levels were 0.15 eV from measured ones on average, but the seven deeper than 0.1 eV were 0.4 off and the worst 1.4; formation energies were 0.5 eV off for Schottky and Frenkel pairs, nearly all in halides, and a like calculation of neutral oxygen vacancies was 0.8 eV off."}, "notes": ["Charges from +1 to −1 were calculated, in a supercell of 48 atoms whose images lie 10.0 Å apart. There, at one mean-value k-point, away from Γ, VASP relaxed eleven defect structures with PBEsol, and then, with r²SCAN, the best at each charge that the defect held. A relaxation stops, often at its first step in the second functional, once it is predicted to gain under 4 meV more in the first or 8 meV in the second, and that gain is counted. One that runs out of steps may have up to 50 meV left. The size correction (after Kumagai and Oba) uses a static permittivity of 10.1 to 10.4 by axis.", "The remaining notes are on the crystal's structure and ground state.", "The gap in r²SCAN is typically 20 to 30% too narrow, by our tests."], "caution": "Some of these results are doubtful; see the notes after them.", "values": {"host_band_gap_eV": 1.98, "stable_charges": [1, 0, -1], "transition_levels": [{"charges": "+1/0", "above_valence_band_eV": 1.22, "below_conduction_band_eV": 0.76}, {"charges": "0/-1", "above_valence_band_eV": 1.36, "below_conduction_band_eV": 0.62}], "formation_energy_with_fermi_level_at_valence_band_top_eV": {"+1": 0.92, "0": 2.14, "-1": 3.49}, "formation_energy_with_fermi_level_in_mid_gap_eV": 1.91, "growth_for_these_energies": {"favours_the_defect": "most", "chemical_potentials_from_elements_at_0_K_eV": {"O": -4.62, "P": -0.11}, "in_equilibrium_with": ["the phases into which the crystal would decompose, in its place", "solid BeSiP₂ from the Materials Project", "solid BeO from the Materials Project", "solid SiP from the Materials Project"]}, "unpaired_electrons": {"+1": 0, "0": 1, "-1": 0}, "capture_of_a_carrier": {"charge_before": 0, "captures": "hole", "zero_phonon_line_eV": 1.22, "relaxation_energy_eV": 0.69, "mean_phonon_energy_meV": 25, "huang_rhys_factor": 27.2, "classical_barrier_to_nonradiative_capture_eV": 0.1, "emission_peak_if_radiative_eV": 0.53, "emission_width_at_300_K_eV": 0.46}}, "structure": {"cell": {"a": 5.368, "c": 10.417}, "sites": [["Mg", "2a", 0, 0, 0], ["Be", "2c", 0, 0.5, 0.25], ["Si", "2b", 0, 0, 0.5], ["Si", "2d", 0, 0.5, 0.75], ["P", "8g", 0.2288, 0.2354, 0.3657]], "relaxed_in": "r²SCAN", "starting_structure": "a calculated one from the Open Quantum Materials Database"}, "ground_state": {"method": "r²SCAN", "program": "our DFT code", "energy_above_hull_meV_per_atom": 54, "magnetic_order": "none"}, "notes_on_the_results": {"notes": ["Aligned by the mean electrostatic potential, HSE06's valence-band top lies 0.33 eV below r²SCAN's, and its conduction-band bottom 0.07 eV above r²SCAN's, whose gap is 1.58 eV with the supercell's settings. Unless it is said below, a deep level stays put while those edges move, so its depth changes by that edge's shift.", "At a charge of +1, it has 2 Si at 1.79 Å and 1 Mg at 2.13 Å, where P had 1 Be at 2.23 Å, 2 Si at 2.26 Å and 1 Mg at 2.47 Å (of which 1 Be is now 3.58 Å away), and lies 0.7 Å off the site. At a charge of 0, with one unpaired electron and 49% of the atoms' spin on one Si, it has 1 Be at 1.64 Å, 1 Si at 1.70 Å and 1 Mg at 2.06 Å, where P had 1 Be at 2.23 Å, 2 Si at 2.26 Å and 1 Mg at 2.47 Å (of which 1 Si is now 3.28 Å away), and lies 0.8 Å off the site. At a charge of −1, it has 1 Be at 1.62 Å, 1 Si at 1.69 Å and 1 Mg at 2.05 Å, where P had 1 Be at 2.23 Å, 2 Si at 2.26 Å and 1 Mg at 2.47 Å (of which 1 Si is now 3.19 Å away), and lies 0.9 Å off the site, and one Mg atom has moved 0.7 Å towards the defect's site.", "These energies put the crystal 54 meV per atom above its competing phases of other formulas, so it is taken as level with them, which narrows the chemical potentials' range or fixes them.", "At a charge of 0 the defect can capture a hole from the valence-band top, which frees 1.22 eV. The atoms then move, by 8.4 amu^½ Å in mass-weighted distance, and give 0.69 eV to phonons, so the emission peaks at 0.53 eV. By the forces that set off that motion, the phonons' mean energy is 25 meV, and so the Huang–Rhys factor is 27. That makes the band 0.31 eV wide at half its height in the cold, and 0.46 eV at 300 K. The two states' parabolas cross 0.10 eV up, which is the classical barrier to capture without light. Any error in HSE06's gap passes into these energies. Stiff modes rule the phonons' mean energy, so the Huang–Rhys factor is a lower bound. In our tests in GaN, this method's emission peaks were 0.15 to 0.9 eV too low.", "O₂ is taken as no richer than at 1000 K and 1 bar, and all else is at 0 K. No growth is in equilibrium with so unstable a crystal. Its own atoms' chemical potentials are on average 0.05 eV higher than those that are used, and one element's may be many times that, which would shift the formation energies, but not the levels.", "The charge 0 is stable by only 0.07 eV, which is within this method's error, so it may not be stable at all. Only the nearest neighbours are listed, so longer bonds may be left out."]}, "run_times": {"this_property": ["Our DFT code, r²SCAN single point (8 atoms, 75 k-points): 4 s on 4 vCPUs (Intel Xeon 6975P-C).", "Our DFT code, HSE06 single point with band energies (8 atoms, 75 k-points, bands at 4 k-points): 44 s on 16 vCPUs (Intel Xeon).", "Our DFT code, r²SCAN single point with band energies (8 atoms, 128 k-points, bands at 4 k-points): 4 s on 4 vCPUs (AMD EPYC 9R45).", "Our DFT code, r²SCAN DFPT Γ-point phonons, permittivity and Born charges with their ground state (8 atoms, 5×5×5 k-mesh, further k-points of its own for the field's response): 52 s on 4 vCPUs (Intel Xeon 6975P-C).", "pydefect, finite-size charge corrections, 15 runs: 2 to 4 s each on 4 vCPUs, summing to 38 s.", "Its runs, timed or not, include those on the perfect crystal, and any on an element, but not those behind its hull of competing phases."]}}